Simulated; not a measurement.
{"formula": "Cs3MoF8", "space_group": "I-42m", "property": "orbital make-up of the electronic states", "method": {"name": "r²SCAN+U (U = 2.7 eV on Mo), with Löwdin's projections of the states", "program": "our DFT code", "known_error": "In our tests on eleven compounds of Cr to Ni, VASP's U, which acts on other orbitals than our DFT code's, gave the d states 1 to 9 points more of the valence edge, in one made the lowest empty state another band's, and moved the d states' centre up by up to 0.4 eV and the anion's p down by up to 0.6 in the five where those were compared, while another choice of orbitals often changes a share by 10 to 60% of itself."}, "notes": ["Our DFT code projects the states on free atoms' orbitals, made orthogonal by Löwdin's method, and our own script averages over energy, so counts and shares are approximate.", "A shell's centre is the mean energy of the middle 80% of its filled states, over all its element's atoms, and its marks are the means around their 10% and 90% points. Its count includes its share of the bonds, so a formally empty shell has one too.", "What a shell has below the lowest energy that is counted, as in the 2s bands of N, O and F, is left out, so its count can be short.", "Energies are from the valence-band top, and states are counted down to −12 eV, or −17 for Cs 5p. A shell may have gaps between its marks, so its centre is a mean and needn't be a level. Weight in a distant band can pull a mark far out, and the centre too.", "The U lowers the filled states of the shell that it acts on and raises the empty ones, so these figures depend on its size.", "The shares of the highest filled and the lowest empty state are means over any states that are degenerate with them. Those within 0.3 eV can differ, since a flatter band nearby can outweigh that state.", "The rest of the states lies in shells that aren't named, such as most elements' outer s, or in no orbital, as between the atoms. Most metals' empty p shells aren't projected on, so their neighbours' counts and shares take in part of that weight.", "The empty d shell of Cs isn't projected on, so the other atoms' shares take in part of that weight.", "These states are calculated without spin–orbit coupling, which would split Cs 5p.", "The remaining notes are on the crystal's structure and ground state.", "The gap in r²SCAN+U may be too narrow, but a U on Mo or W can also open a gap in a crystal that is really a metal.", "r²SCAN+U can choose the wrong magnetic order, or give one to a crystal that really has none.", "A U can give moments to a compound with one d electron that really has none, as it does the metal SrVO₃, and VO₂, whose ions really pair."], "caution": "The crystal's structure or ground state is in some doubt; see the notes after the results.", "structure": {"cell": {"a": 7.113, "c": 9.076}, "sites": [["Cs", "2a", 0, 0, 0], ["Cs", "4d", 0, 0.5, 0.25], ["Mo", "2b", 0, 0, 0.5], ["F", "8i", 0.1159, 0.1159, 0.3223], ["F", "8i", 0.1919, 0.1919, 0.5654]], "relaxed_in": "r²SCAN+U (U = 2.7 eV on Mo)", "starting_structure": "a calculated one from the Alexandria database"}, "values": {"filled_shells": {"Cs 5p": {"electrons_per_atom": 6.0, "centre_eV": -6.61, "lower_mark_eV": -7.2, "upper_mark_eV": -5.1}, "Mo 4d": {"electrons_per_atom": 3.1, "centre_eV": -4.68, "lower_mark_eV": -6.0, "upper_mark_eV": -0.1}, "F 2p": {"electrons_per_atom": 5.6, "centre_eV": -3.3, "lower_mark_eV": -5.5, "upper_mark_eV": -1.9}}, "shares_within_0.3_eV_of_the_valence_band_top_percent": {"Mo 4d": 53, "F 2p": 42, "the rest": 5}, "shares_within_0.3_eV_of_the_conduction_band_bottom_percent": {"Mo 4d": 65, "F 2p": 28, "the rest": 8}, "shares_of_the_highest_filled_state_percent": {"Mo 4d": 52, "F 2p": 43, "the rest": 4}, "shares_of_the_lowest_empty_state_percent": {"Mo 4d": 66, "F 2p": 25, "the rest": 9}, "other_spins_edge_below_the_valence_band_top_eV": 1.57, "other_spins_edge_above_the_conduction_band_bottom_eV": 0.42, "top_and_bottom_have_opposite_spins": false}, "ground_state": {"method": "r²SCAN+U", "program": "our DFT code", "energy_above_hull_meV_per_atom": 10, "magnetic_order": "ferromagnetic", "kind_of_order_is_decided_in_this_method": false}, "notes_on_the_results": {"notes": ["The highest energy at which Cs 5p holds most of the states is −6.20 eV, and the next band begins 0.45 eV above that.", "The remaining notes are on the crystal's structure and ground state.", "The crystal lies 10 meV per atom above another structure of this formula, one built by analogy with a form of K₃TaF₈, in space group Cmc2_1.", "The magnetic order is undecided, since the lowest states are too close to rank with confidence.", "The gap depends on the order: in r²SCAN+U and on the same k-points, another state, with opposed spins and no net moment, has a gap that is 0.13 eV wider.", "The electrons with a U may settle in several states, and this is the lowest that a search found in this cell."]}, "run_times": {"this_property": ["Our DFT code, r²SCAN+U single point with density of states (12 atoms, 5×5×5 k-mesh, 11×11×11 k-mesh for the density of states, spin-polarised): 67 s on 16 vCPUs (Intel Xeon)."]}}